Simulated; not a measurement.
{"subject": "A step of wet etching: the Si–Si bond of Si(SiH₃)F₂–SiH₃, attacked in water by H₃PO₄, with 3 further water molecules", "context": "The cluster is a free molecule that stands for one site of silicon, with no lattice to hold it. The etchant is met in hot phosphoric acid. Clusters and etchants are crossed systematically, so this needn't be a workable etch, and one step's rate isn't a film's etch rate.", "cluster_smiles": "F[Si:1](F)([SiH3])[SiH3:2]", "etchant_smiles": "[OH:3]P(O)(O)=O", "numbered_atoms": "1 is the centre, 2 leaves it, and 3 or an atom like it attacks. Protons on N, O, S and halogens are free to move, so the names are of the starting forms.", "total_charge": 0, "method": {"search": "A learned potential (OrbMol-v2), with a correction for the solvent that we fitted to DFT, searched at random for the complexes, intermediates and saddles, with protons passing directly or by way of the other molecules. It kept only paths on which the named etchant breaks the named bond, though a water may bind the centre too, and which leave the cluster's other bonds whole. So an attack by another of the molecules, on another bond or on a capping group may be faster. Most of that search ran on a quicker network that we taught to copy the potential, which then refined the lowest. All structures are closed shells, so no path by way of radicals, or of the solid's own electrons and holes, was searched.", "structures_and_vibrations": "B3LYP-D4 in PySCF, in a C-PCM continuum of water with SMD's radii (but at least 2 Å for metals), then converged the lowest candidates, followed each saddle downhill to both its ends by relaxations in short steps, and gave the vibrations, by differences of its forces. Its basis is def2-SVP on H to F, and def2-TZVP on heavier atoms without the main groups' f functions, with diffuse functions on N, chalcogens and halogens. Every structure, vibration and energy here is from DFT or beyond. ", "energies": "Final energies are single points by PySCF, in the def2-TZVPD basis with density fitting, in SMD's continuum of water at 25 °C, with SMD18's radii for Br and I and at least 2 Å for each metal. Elements past Kr have def2's scalar-relativistic core potentials, and there is no other relativity, no spin–orbit coupling and no counterpoise correction. The second continuum is C-PCM, with 1.2 times the van der Waals radii (1.32 Å for H, and at least 2.4 Å for metals) and no surface tensions. The values in a vacuum are on the same structures. There most ions with two or more negative charges don't bind their last electrons, which only the basis holds in. CCSD(T) is a composite estimate of its basis limit in a vacuum, with ωB97M-V's solvation energy added: Hartree–Fock in quadruple zeta, MP2's correlation extrapolated from triple and quadruple zeta (both by PySCF), and Psi4's DLPNO-CCSD(T) less its local MP2 in triple zeta, with its normal cut-offs, but for a tight one on pairs and looser ones on triples. The bases are jun-cc-pV(n+d)Z for H, B to F and Al to Cl, cc-pwCVnZ for the d block, and aug-cc-pwCVnZ less its highest diffuse shell for the heavier p block, with core potentials from Cu on. The d block's outer cores and the heavier p block's d shells are correlated, and other cores are frozen. On 14 small reactions of ours, the local approximation was 0.014 eV (0.6% of their mean size) from canonical CCSD(T) on average, and at most 0.04 eV (3%), and bound every complex a little too weakly.", "charges_and_bond_orders": "Charges, Wiberg's bond orders (both in intrinsic atomic orbitals) and frontier levels are ωB97M-V's in SMD. Atoms are numbered by their lines in that point's own structure, and angles are in degrees.", "free_energies": "A free energy adds to each method's energy the zero-point and thermal terms of a rigid rotor and harmonic oscillator, with Grimme's free-rotor entropy for soft modes, at 1 mol/L. Each state is the lowest arrangement that was found for it, with no symmetry number or entropy of conformers, so values are for one bond. Changes of conformer and of hydrogen bonds, the moves of protons away from an intermediate's centre or within the reactants' and products' complexes, and a metal's uptake of water are all taken to be fast.", "barriers_and_rates": "The barrier is the largest rise in free energy along the path, from the separate reactants, their complex, or any intermediate that is reached before that rise's top. B3LYP-D4, with estimated thermal terms, judges which minima off the path are so reached. But where such a minimum seemed deep enough to raise the barrier, and its way in lay within about 30 kJ/mol of that top, ωB97M-V at 25 °C settles it for all methods. Every method's barrier is along the path that is lowest by ωB97M-V, which needn't be its own lowest. Rates are Eyring's, with no tunnelling or recrossing. The continuum is that of pure water at 25 °C at every temperature, which is a rough stand-in for a hot or concentrated bath, and its own entropy is counted in the energy. Bringing molecules together costs a gas's entropy here, so a barrier from the separate reactants probably grows too fast with temperature, by roughly 15 kJ/mol in 100 K, and these rates give no reliable activation energy."}, "known_errors": "These calculations missed their check against measurements, in every method. On 31 measured rates of molecules in water, ωB97M-V's barriers are 13 kJ/mol (17%) off on average, which is over a hundredfold in rate. It orders 49 of 53 clearly different pairs of molecules' rates rightly, but its differences are about as far off as the measured ones are large. Against 19 etch rates of Si, Ge and their compounds, each taken as one site's barrier, it's 27 kJ/mol (30%) off, and orders only 16 of 21 clear pairs rightly, so it doesn't predict selectivities. Its 22 activation energies are 30 kJ/mol (51%) too low on average. No molecule tested an oxidation, fluoride's attack on Si, or any bond of Si or Ge but Si–O, and nothing tested HfO₂, ZrO₂, a low-k film or any III–V compound but AlN. For Si–Si and Si–H bonds, ωB97M-V's barriers are 4 kJ/mol (5%) off on average against five etch rates of silicon, in baths with no oxidant. In our own tests, three new searches in place of the one, with an earlier and less thorough way of following them up, moved 102 barriers by 4 kJ/mol (6%) on average, 13 of them by over 10, and by at most 26. Converging and vibrating the structures again in a triple-zeta basis on every atom moved 21 smaller cases' barriers by 1.2 kJ/mol (1.4%) on average, and by at most 4. The forces leave out the grid's response. Adding it, on a finer grid, moved 34 structures' free energies by 0.3 kJ/mol on average (0.4% of a typical barrier), and by at most 3.", "separate_reactants": {"about": "The zero of every level is the cluster alone at 1 mol/L, and the etchant together with its waters at 1 mol/L, each in the continuum.", "cluster": {"centre": "Si2", "centre's_charge": 1.17, "centre's_neighbours": [{"atoms": "Si2–Si5", "group": "SiH₃, which leaves", "length_ang": 2.356, "bond_order": 0.94, "charge": 0.35}, {"atoms": "Si2–F1", "group": "F", "length_ang": 1.63, "bond_order": 0.62, "charge": -0.58, "hydrogen_bonds_accepted": 0, "angle_from_the_leaving_atom": 108}, {"atoms": "Si2–F3", "group": "F", "length_ang": 1.63, "bond_order": 0.62, "charge": -0.58, "hydrogen_bonds_accepted": 0, "angle_from_the_leaving_atom": 108}, {"atoms": "Si2–Si4", "group": "SiH₃", "length_ang": 2.356, "bond_order": 0.94, "charge": 0.35, "angle_from_the_leaving_atom": 120}], "highest_filled_eV": -9.652, "lowest_empty_eV": 0.825}, "etchant_with_its_waters": {"molecules": "H₃PO₄ + 3 H₂O", "highest_filled_eV": -11.023, "imaginary_modes_counted_as_real_per_cm": ["14i"]}}, "mechanism": "associative: the centre takes a new group, and the bond breaks afterwards", "lowest_path_found": [{"point": "the reactants' complex", "molecules": "Si₃H₆F₂ + H₃PO₄ + 3 H₂O", "free_energy_at_25_C_kJ_per_mol": {"ωB97M-V": 18.4, "PBE0-D3(BJ)": 22.5, "r²SCAN-D4": 21.2, "LC-ωPBE-D3(BJ)": 21.1, "ωB97M-V in C-PCM": 20.1}, "energy_without_thermal_terms_by_ωB97M-V_kJ_per_mol": -43.4, "centre": "Si2", "centre's_charge": 1.15, "centre's_neighbours": [{"atoms": "Si2–Si5", "group": "SiH₃, which leaves", "length_ang": 2.347, "bond_order": 0.94, "charge": 0.36}, {"atoms": "Si2–F1", "group": "F", "length_ang": 1.652, "bond_order": 0.58, "charge": -0.61, "hydrogen_bonds_accepted": 0, "angle_from_the_leaving_atom": 105}, {"atoms": "Si2–F3", "group": "F", "length_ang": 1.634, "bond_order": 0.61, "charge": -0.59, "hydrogen_bonds_accepted": 0, "angle_from_the_leaving_atom": 111}, {"atoms": "Si2–Si4", "group": "SiH₃", "length_ang": 2.348, "bond_order": 0.94, "charge": 0.36, "angle_from_the_leaving_atom": 123}]}, {"point": "saddle 1", "what": "Between the two ends of its descents, Si2–O10 forms.", "unstable_mode_per_cm": "37, which isn't imaginary", "that_mode_mostly_changes": ["Si2–O10"], "free_energy_at_25_C_kJ_per_mol": {"ωB97M-V": 16.5, "PBE0-D3(BJ)": 19.0, "r²SCAN-D4": 19.5, "LC-ωPBE-D3(BJ)": 16.6, "ωB97M-V in C-PCM": 21.8}, "energy_without_thermal_terms_by_ωB97M-V_kJ_per_mol": -43.8, "note": "By ωB97M-V, with the thermal terms, it lies under a neighbouring minimum, and so is no barrier from that side.", "centre": "Si2", "centre's_charge": 1.16, "centre's_neighbours": [{"atoms": "Si2–Si5", "group": "SiH₃, which leaves", "length_ang": 2.342, "bond_order": 0.93, "charge": 0.35}, {"atoms": "Si2–F1", "group": "F", "length_ang": 1.688, "bond_order": 0.52, "charge": -0.64, "hydrogen_bonds_accepted": 0, "angle_from_the_leaving_atom": 99}, {"atoms": "Si2–F3", "group": "F", "length_ang": 1.645, "bond_order": 0.6, "charge": -0.59, "hydrogen_bonds_accepted": 0, "angle_from_the_leaving_atom": 115}, {"atoms": "Si2–Si4", "group": "SiH₃", "length_ang": 2.344, "bond_order": 0.93, "charge": 0.34, "angle_from_the_leaving_atom": 125}, {"atoms": "Si2–O10", "group": "O(P)", "length_ang": 2.141, "bond_order": 0.26, "charge": -1.0, "hydrogen_bonds_accepted": 0, "angle_from_the_leaving_atom": 81}]}, {"point": "intermediate 1", "what": "an adduct", "molecules": "Si₃H₉PO₄F₂ + 3 H₂O", "free_energy_at_25_C_kJ_per_mol": {"ωB97M-V": 13.8, "PBE0-D3(BJ)": 16.8, "r²SCAN-D4": 17.3, "LC-ωPBE-D3(BJ)": 14.0, "ωB97M-V in C-PCM": 16.0}, "energy_without_thermal_terms_by_ωB97M-V_kJ_per_mol": -42.5, "centre": "Si2", "centre's_charge": 1.13, "centre's_neighbours": [{"atoms": "Si2–Si5", "group": "SiH₃, which leaves", "length_ang": 2.344, "bond_order": 0.94, "charge": 0.37}, {"atoms": "Si2–F1", "group": "F", "length_ang": 1.656, "bond_order": 0.58, "charge": -0.56, "hydrogen_bonds_accepted": 2, "angle_from_the_leaving_atom": 111}, {"atoms": "Si2–F3", "group": "F", "length_ang": 1.653, "bond_order": 0.57, "charge": -0.61, "hydrogen_bonds_accepted": 0, "angle_from_the_leaving_atom": 105}, {"atoms": "Si2–Si4", "group": "SiH₃", "length_ang": 2.344, "bond_order": 0.94, "charge": 0.37, "angle_from_the_leaving_atom": 124}, {"atoms": "Si2–O10", "group": "O(P)", "length_ang": 2.445, "bond_order": 0.14, "charge": -1.02, "hydrogen_bonds_accepted": 0, "angle_from_the_leaving_atom": 74}]}, {"point": "saddle 2", "what": "Between the two ends of its descents, Si2–Si5 breaks, H25 moves from O6 to Si5 and H28 moves from O12 to O8.", "unstable_mode_per_cm": "127i", "that_mode_mostly_changes": ["Si2–Si5"], "free_energy_at_25_C_kJ_per_mol": {"ωB97M-V": 96.8, "PBE0-D3(BJ)": 87.8, "r²SCAN-D4": 84.1, "LC-ωPBE-D3(BJ)": 103.0, "ωB97M-V in C-PCM": 103.1}, "energy_without_thermal_terms_by_ωB97M-V_kJ_per_mol": 36.6, "centre": "Si2", "centre's_charge": 1.49, "centre's_neighbours": [{"atoms": "Si2–Si5", "group": "SiH₃, which leaves", "length_ang": 3.03, "bond_order": 0.32, "charge": -0.12}, {"atoms": "Si2–F1", "group": "F", "length_ang": 1.664, "bond_order": 0.54, "charge": -0.59, "hydrogen_bonds_accepted": 1, "angle_from_the_leaving_atom": 166}, {"atoms": "Si2–F3", "group": "F", "length_ang": 1.619, "bond_order": 0.62, "charge": -0.57, "hydrogen_bonds_accepted": 0, "angle_from_the_leaving_atom": 72}, {"atoms": "Si2–Si4", "group": "SiH₃", "length_ang": 2.325, "bond_order": 0.93, "charge": 0.35, "angle_from_the_leaving_atom": 81}, {"atoms": "Si2–O10", "group": "O(P)", "length_ang": 1.663, "bond_order": 0.67, "charge": -0.96, "hydrogen_bonds_accepted": 0, "angle_from_the_leaving_atom": 95}], "other_changing_bonds": [{"atoms": "Si5–H25", "length_ang": 2.222, "bond_order": 0.15}, {"atoms": "O8–H28", "length_ang": 1.481, "bond_order": 0.21}, {"atoms": "O12–H28", "length_ang": 1.039, "bond_order": 0.62}]}, {"point": "the products' complex", "molecules": "Si₂H₅PO₄F₂ + SiH₄ + 3 H₂O", "free_energy_at_25_C_kJ_per_mol": {"ωB97M-V": -91.9, "PBE0-D3(BJ)": -74.3, "r²SCAN-D4": -87.5, "LC-ωPBE-D3(BJ)": -83.8, "ωB97M-V in C-PCM": -90.8}, "energy_without_thermal_terms_by_ωB97M-V_kJ_per_mol": -143.3, "centre": "Si2", "centre's_charge": 1.63, "centre's_neighbours": [{"atoms": "Si2–Si5", "group": "SiH₄, which leaves", "length_ang": 4.092, "bond_order": 0, "charge": 0.57}, {"atoms": "Si2–F1", "group": "F", "length_ang": 1.607, "bond_order": 0.64, "charge": -0.57, "hydrogen_bonds_accepted": 0}, {"atoms": "Si2–F3", "group": "F", "length_ang": 1.609, "bond_order": 0.64, "charge": -0.57, "hydrogen_bonds_accepted": 0}, {"atoms": "Si2–Si4", "group": "SiH₃", "length_ang": 2.334, "bond_order": 0.93, "charge": 0.34}, {"atoms": "Si2–O10", "group": "O(P)", "length_ang": 1.636, "bond_order": 0.71, "charge": -0.97, "hydrogen_bonds_accepted": 0}]}], "barrier": {"at_25_C_kJ_per_mol": {"ωB97M-V": 96.8, "PBE0-D3(BJ)": 87.8, "r²SCAN-D4": 84.1, "LC-ωPBE-D3(BJ)": 103.0, "ωB97M-V in C-PCM": 103.1}, "range_over_the_methods_kJ_per_mol": 19.0, "that_range_as_percent_of_ωB97M-V's_barrier": 20, "by_ωB97M-V_it_runs": "from the separate reactants to saddle 2", "its_parts_by_ωB97M-V_kJ_per_mol": {"energy_in_a_vacuum": -10.1, "the_continuum": 46.7, "zero_point_energy": 1.5, "thermal_enthalpy": -3.1, "minus_T_times_entropy": 61.8}, "the_same_rise_by_the_structures'_B3LYP-D4_kJ_per_mol": 106.1}, "rates": [{"celsius": 25, "barrier_by_ωB97M-V_kJ_per_mol": 96.8, "log10_of_the_rate_per_second_with_1_mol_per_L_of_etchant": {"ωB97M-V": -4.2, "PBE0-D3(BJ)": -2.6, "r²SCAN-D4": -1.9, "LC-ωPBE-D3(BJ)": -5.3, "ωB97M-V in C-PCM": -5.3}, "log10_of_the_dilute_rate_constant_from_the_separate_reactants_by_ωB97M-V_L_per_mol_s": -4.2}, {"celsius": 80, "barrier_by_ωB97M-V_kJ_per_mol": 108.2, "log10_of_the_rate_per_second_with_1_mol_per_L_of_etchant": {"ωB97M-V": -3.1, "PBE0-D3(BJ)": -1.8, "r²SCAN-D4": -1.3, "LC-ωPBE-D3(BJ)": -4.1, "ωB97M-V in C-PCM": -4.1}}, {"celsius": 160, "barrier_by_ωB97M-V_kJ_per_mol": 124.8, "log10_of_the_rate_per_second_with_1_mol_per_L_of_etchant": {"ωB97M-V": -2.1, "PBE0-D3(BJ)": -1.0, "r²SCAN-D4": -0.6, "LC-ωPBE-D3(BJ)": -2.8, "ωB97M-V in C-PCM": -2.9}}], "net_reaction": {"about": "That bond's reaction with the neutral reagent, between separate molecules in the continuum with no explicit water, each at 1 mol/L but for water, which is pure. Against eight measured equilibria, ωB97M-V's net reactions are 28 kJ/mol (109%) too favourable for the four in which HF replaces a borate's OH, and 6 (47%) off on average for the rest.", "smiles": "F[Si](F)([SiH3])[SiH3] + O=P(O)(O)O >> O=P(O)(O)O[Si](F)(F)[SiH3] + [SiH4]", "free_energy_at_25_C_kJ_per_mol": {"ωB97M-V": -117.2, "PBE0-D3(BJ)": -96.9, "r²SCAN-D4": -109.8, "LC-ωPBE-D3(BJ)": -105.8, "CCSD(T)": -115.2, "ωB97M-V in C-PCM": -120.0}, "energy_without_thermal_terms_by_ωB97M-V_kJ_per_mol": -120.5}, "other_saddles_or_held_points": {"about": "These are the structures' own B3LYP-D4 energies, with no thermal terms, above the reactants' complex. None is on the paths above.", "list": [{"between": ["intermediate 1", "an intermediate with the bond broken and a new group on the centre"], "is_a_saddle": true, "energy_kJ_per_mol": 90.2, "changing_bonds_ang": ["Si–Si 3.23"]}, {"between": ["the products' complex", "an intermediate with the bond broken and a new group on the centre"], "is_a_saddle": true, "energy_kJ_per_mol": 91.4, "changing_bonds_ang": ["Si–H 1.92", "O–H 1.07", "O–H 1.42", "O–H 1.17"]}]}, "starts_in_the_search": 8316, "doubts": ["Some of these results are doubtful; see the notes after them."], "series": ["Si–SiH₃, with F or SiH₃ on the centre, in which what changes is the number of SiH₃ groups on the centre", "Si(SiH₃)–SiH₃, with H or F on the centre, in which what changes is the number of F groups on the centre", "Si(SiH₃)–SiH₃, with OH or F on the centre, in which what changes is the number of F groups on the centre", "MF₂ with two M′H₃ groups, one of which leaves, in which what changes is the elements M and M′", "Si(SiH₃)F₂–SiH₃ with each etchant"], "structures_ang": {"the separate cluster": ["F 0.910 0.989 1.767", "Si 0.670 0.075 0.439", "F 2.112 -0.649 0.212", "Si 0.292 1.518 -1.384", "Si -0.909 -1.588 0.980", "H 1.452 2.432 -1.536", "H -0.944 2.298 -1.127", "H 0.124 0.700 -2.611", "H -2.196 -0.929 1.316", "H -0.420 -2.374 2.141", "H -1.090 -2.474 -0.197"], "the reactants' complex": ["F -1.642 -0.152 4.672", "Si -1.384 0.204 3.080", "F -0.216 -0.891 2.753", "Si -0.521 2.387 3.077", "Si -3.387 -0.363 1.995", "O -0.193 0.942 -1.737", "P -0.079 0.233 -0.337", "O -0.372 -1.301 -0.539", "O 1.396 0.387 0.169", "O -1.049 0.814 0.621", "O 1.383 -0.164 -3.520", "O 1.057 -2.616 -2.350", "O 3.279 0.336 -1.593", "H 0.824 2.419 2.454", "H -1.439 3.288 2.339", "H -0.400 2.896 4.472", "H -3.984 0.846 1.376", "H -3.145 -1.393 0.955", "H -4.369 -0.911 2.973", "H 0.376 0.562 -2.481", "H 0.198 -1.800 -1.197", "H 2.150 0.370 -0.522", "H 1.288 -0.048 -4.478", "H 1.270 -1.125 -3.329", "H 0.569 -3.359 -2.741", "H 1.889 -2.997 -2.024", "H 2.767 0.245 -2.430", "H 3.734 1.191 -1.658"], "saddle 1": ["F 2.246 -2.238 2.466", "Si 1.357 -1.389 1.308", "F 2.624 -0.441 0.857", "Si -0.211 -0.372 2.722", "Si 0.879 -3.143 -0.169", "O 0.954 2.172 -0.149", "P 0.436 0.957 -0.978", "O 1.481 0.853 -2.121", "O -0.926 1.344 -1.663", "O 0.259 -0.298 -0.170", "O 1.317 -1.075 -3.803", "O -0.895 3.336 1.196", "O -2.808 1.581 0.177", "H 0.033 1.093 2.779", "H -0.147 -0.900 4.113", "H -1.590 -0.592 2.211", "H -0.587 -3.251 -0.384", "H 1.368 -4.459 0.328", "H 1.526 -2.892 -1.486", "H 0.248 2.649 0.428", "H 1.393 0.065 -2.769", "H -1.704 1.397 -1.027", "H 0.457 -1.078 -4.255", "H 1.360 -1.931 -3.344", "H -0.773 3.200 2.149", "H -1.674 2.784 0.954", "H -3.704 1.851 -0.081", "H -2.919 0.776 0.711"], "intermediate 1": ["F 1.795 1.096 -0.669", "Si 0.420 2.002 -0.499", "F 1.011 3.408 -1.136", "Si 0.027 2.477 1.762", "Si -1.243 1.303 -1.997", "O 0.056 -2.324 -0.605", "P -0.290 -1.515 0.699", "O 0.804 -1.817 1.781", "O -1.539 -2.241 1.294", "O -0.494 -0.061 0.441", "O 3.001 -0.485 1.420", "O -3.773 -1.566 0.157", "O 1.943 -1.356 -2.105", "H 0.415 3.881 2.078", "H -1.417 2.320 2.061", "H 0.824 1.568 2.622", "H -2.544 1.202 -1.289", "H -0.884 -0.013 -2.578", "H -1.397 2.281 -3.110", "H 0.800 -1.947 -1.185", "H 1.671 -1.294 1.670", "H -2.418 -2.003 0.841", "H 3.235 0.058 2.189", "H 2.772 0.155 0.721", "H -4.005 -2.146 -0.587", "H -3.655 -0.687 -0.242", "H 2.779 -1.833 -1.984", "H 2.105 -0.464 -1.751"], "saddle 2": ["F 1.743 -0.163 -1.819", "Si 0.175 -0.346 -1.292", "F -0.006 -1.836 -1.899", "Si -0.828 1.584 -2.113", "Si -2.728 -1.134 -0.924", "O -1.430 0.387 1.609", "P 0.056 -0.097 1.778", "O 0.893 0.936 2.441", "O 0.099 -1.422 2.585", "O 0.545 -0.441 0.326", "O 3.515 1.609 -0.587", "O 2.064 2.736 1.122", "O -1.020 -3.457 1.518", "H -1.881 1.208 -3.084", "H -1.427 2.265 -0.940", "H 0.145 2.499 -2.772", "H -4.096 -0.654 -0.497", "H -2.935 -1.339 -2.399", "H -2.779 -2.567 -0.429", "H 2.616 3.273 1.718", "H -0.364 -3.997 1.048", "H -0.356 -2.241 2.156", "H 2.975 0.946 -1.061", "H 4.237 1.107 -0.174", "H -1.851 0.030 0.754", "H 2.692 2.260 0.424", "H -1.638 -3.153 0.824", "H 1.583 2.009 1.688"], "the products' complex": ["F -2.905 0.786 0.709", "Si -2.212 -0.220 -0.335", "F -3.313 -0.383 -1.497", "Si -1.635 -2.277 0.606", "Si -0.471 2.069 2.577", "O 1.273 1.741 -1.259", "P 0.531 0.483 -1.488", "O 0.427 0.130 -3.003", "O 1.071 -0.788 -0.772", "O -0.980 0.634 -0.989", "O -0.969 -1.967 -3.561", "O 2.771 2.100 1.009", "O 2.402 -0.544 1.359", "H -2.862 -2.852 1.208", "H -0.598 -2.059 1.637", "H -1.140 -3.145 -0.488", "H -0.559 3.008 1.435", "H -1.758 2.066 3.317", "H 0.612 2.498 3.494", "H -0.124 -0.699 -3.234", "H 3.236 -1.032 1.282", "H 1.611 -0.685 0.116", "H -0.878 -2.635 -2.862", "H -1.919 -1.770 -3.595", "H 3.667 2.360 0.745", "H 2.256 2.060 0.168", "H -0.185 0.703 2.082", "H 2.652 0.420 1.339"]}, "notes_on_the_results": {"doubts": ["For saddle 1: the surface is so flat that the vibrations don't confirm it as a saddle."]}, "run_times": ["search by a learned potential (OrbMol-v2) plus a model of solvation (28 atoms): 811 s on 32 vCPUs (AMD EPYC).", "convergence of saddles, with the descents to their ends, by B3LYP-D4 in C-PCM water, in PySCF, 5 runs (28 atoms): 652 to 1,383 s each on 16 vCPUs (AMD EPYC, Intel Xeon).", "relaxation of the lowest candidates by B3LYP-D4 in C-PCM water, in PySCF, 4 runs (28 atoms): 336 to 680 s each on 16 vCPUs (AMD EPYC, Intel Xeon).", "vibrations by B3LYP-D4 in C-PCM water, in PySCF, 6 runs (28 atoms): 716 to 962 s each on 32 vCPUs (AMD EPYC, Intel Xeon).", "def2-TZVPD single points in PySCF, in four functionals in SMD water, and in ωB97M-V also in C-PCM and a vacuum, 10 runs (28 atoms): 509 to 869 s each on 8 vCPUs (AMD EPYC, Intel Xeon).", "search by a learned potential (OrbMol-v2) plus a model of solvation, 4 runs (11 to 17 atoms): 17 to 428 s each on 16 vCPUs (AMD EPYC, Intel Xeon).", "relaxation of the lowest candidates by B3LYP-D4 in C-PCM water, in PySCF, 5 runs (5 to 17 atoms): 15 to 276 s each on 4 vCPUs (AMD EPYC, Intel Xeon).", "vibrations by B3LYP-D4 in C-PCM water, in PySCF, 3 runs (5 to 11 atoms): 13 to 132 s each on 4 vCPUs (AMD EPYC).", "vibrations by B3LYP-D4 in C-PCM water, in PySCF, 3 runs (14 to 17 atoms): 147 to 213 s each on 16 vCPUs (AMD EPYC).", "def2-TZVPD single points in PySCF, in four functionals in SMD water, and in ωB97M-V also in C-PCM and a vacuum, 6 runs (5 to 17 atoms): 30 to 324 s each on 4 vCPUs (AMD EPYC, Intel Xeon).", "search by a learned potential (OrbMol-v2) plus a model of solvation, 2 runs (5 to 8 atoms): 16 to 161 s each on 4 vCPUs (AMD EPYC).", "relaxation of the lowest candidates by B3LYP-D4 in C-PCM water, in PySCF (14 atoms): 418 s on 8 vCPUs (AMD EPYC)."]}